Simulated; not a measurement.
{"formula": "InVSbF6", "space_group": "P3", "property": "dielectric response", "method": {"name": "r²SCAN+U+rVV10 (U = 1 eV on V) finite displacements for the vibrations and the Born charges, by forces and Berry phases, and HSE06 perturbation theory for the electronic permittivity, at 0 K, in its magnetic order", "program": "dft", "known_error": "In our tests of this method on magnetic insulators in which HSE06 gave a value, most of them with a U, the electronic permittivity was typically 5% from the measured one (12 crystals, whose mean errors reached 10%), and the static one typically 7% (15, many measured at room temperature, whose mean errors reached 21%), but no tested crystal was made of layers or chains."}, "notes": ["Perturbation theory here doesn't take r²SCAN with spin, so the electronic permittivity is HSE06's, on the same structure.", "The indices and the reflectance, at normal incidence, hold well below the gap and above the vibrations, and the polarisability is by Clausius and Mossotti's relation. A single permittivity is a mean over directions, and the single index and the reflectance follow from the mean electronic permittivity. The principal indices are listed lowest first, and the birefringence is their spread.", "Tensors have x along a and y in the plane of a and b, and a Born tensor is that of the atom at its site's listed position, with a row for each direction of the field. An element's sites are numbered in the structure's order.", "The listed frequencies are harmonic, at Γ and transverse, with each degenerate set given once. Stability away from Γ wasn't calculated.", "The static permittivity is for a cell that keeps its shape, so it leaves out any part from a piezoelectric strain.", "The values leave out spin–orbit coupling.", "The remaining notes are on the crystal's structure and ground state.", "In our tests on five chlorides and bromides, the gap in r²SCAN with a U was up to 1.5 eV too narrow. We have tested no fluoride, whose gap may be several eV too narrow.", "With spin–orbit coupling a gap in r²SCAN+U+rVV10 is usually too narrow, so it needn't be nearer the real one than the gap without.", "r²SCAN+U+rVV10 can choose the wrong magnetic order, or give one to a crystal that really has none."], "caution": "The crystal's structure or ground state is in some doubt; see the notes after the results.", "values": {"static_permittivity": 16.2, "electronic_permittivity": 3.07, "ionic_permittivity": 13.1, "refractive_index": 1.75, "principal_refractive_indices": [1.696, 1.779, 1.779], "birefringence": 0.083, "reflectance_below_the_gap": 0.075, "electronic_polarisability_Å3_per_formula_unit": 14.2, "static_permittivity_tensor": [[19.9, 0, 0], [0, 19.9, 0], [0, 0, 8.86]], "electronic_permittivity_tensor": [[3.17, 0, 0], [0, 3.17, 0], [0, 0, 2.88]], "born_charges_e": [{"site": "In", "mean": 1.91, "tensor": [[1.71, 0.05, 0], [-0.05, 1.71, 0], [0, 0, 2.3]]}, {"site": "V", "mean": 2.19, "tensor": [[2.58, 0.03, 0], [-0.03, 2.58, 0], [0, 0, 1.42]]}, {"site": "Sb", "mean": 3.97, "tensor": [[4.32, 0.02, 0], [-0.02, 4.32, 0], [0, 0, 3.25]]}, {"site": "F1", "mean": -1.43, "tensor": [[-1.41, -0.14, -0.5], [-0.17, -1.69, 0.6], [-0.41, 0.55, -1.19]]}, {"site": "F2", "mean": -1.26, "tensor": [[-1.03, -0.21, 0.47], [-0.11, -1.61, 0.58], [0.35, 0.32, -1.14]]}], "infrared_active_frequencies_cm-1": [78, 85, 88, 111, 141, 165, 171, 179, 230, 253, 311, 376, 380, 416, 420, 465], "permittivity_that_each_adds": [7.46, 0.15, 0.0, 1.36, 2.12, 0.0, 0.54, 0.05, 0.14, 0.03, 0.1, 0.13, 0.85, 0.04, 0.04, 0.13], "other_optical_frequencies_cm-1": [], "highest_polar_longitudinal_frequency_cm-1": 512}, "structure": {"cell": {"a": 5.854, "c": 4.896}, "sites": [["In", "1a", 0, 0, 0], ["V", "1b", "1/3", "2/3", 0.5442], ["Sb", "1c", "2/3", "1/3", 0.4582], ["F", "3d", 0.0687, 0.7336, 0.3378], ["F", "3d", 0.4564, 0.0412, 0.7321]], "relaxed_in": "r²SCAN+U+rVV10 (U = 1 eV on V)", "starting_structure": "a calculated one from the Alexandria database"}, "ground_state": {"method": "r²SCAN+U+rVV10", "program": "dft", "energy_above_hull_meV_per_atom": 248, "magnetic_order": "ferromagnetic", "kind_of_order_is_decided_in_this_method": false}, "notes_on_the_results": {"notes": ["Of the 13.1 that the ions add to the mean permittivity, 7.46 comes from the vibration at 78 cm⁻¹ (kinetic energy 71% F and 19% In), 2.12 from that at 141 cm⁻¹ (82% F and 12% Sb) and 1.36 from that at 111 cm⁻¹ (49% F, 24% V and 22% In). The polar vibrations' mean frequency, weighted by what each adds and taken over inverse squares, is 94 cm⁻¹.", "The lowest optical vibration's kinetic energy is 71% F and 19% In, and the highest one's 87% F and 11% Sb.", "For comparison, the crystal was relaxed again and calculated wholly in PBEsol, with a U of 2.4 eV on V, without dispersion forces. Its volume there is 11.4% larger. Its gap on the k-mesh is then 1.95 eV. That gives a mean electronic permittivity of 3.07 and a static one of 10.8, with the lowest vibration at 72 cm⁻¹. That relaxation, and any run in PBEsol with phonons or Berry phases, count in this record's times, but not in its values.", "The remaining notes are on the crystal's structure and ground state.", "The magnetic order is undecided, since the lowest states are too close to rank with confidence.", "The gap depends on the order: in r²SCAN+U+rVV10 and on the same k-points, another state, with opposed spins and no net moment, has a gap that is 0.11 eV wider."]}, "run_times": {"this_property": ["r²SCAN+U+rVV10 finite-difference Γ-point phonons with their ground state (9 atoms, 150 k-points, spin-polarised): 2.0 min on 16 vCPUs (AMD EPYC).", "r²SCAN+U+rVV10 single point with Berry-phase polarisation (9 atoms, 150 k-points, spin-polarised): 15 s on 4 vCPUs (AMD EPYC).", "r²SCAN+U+rVV10 single point with Berry-phase polarisation, 18 runs (9 atoms, 150 k-points, spin-polarised): 8 to 17 s each on 16 vCPUs (AMD EPYC), summing to 3.7 min.", "HSE06 single point (9 atoms, 36 k-points, spin-polarised): 16 s on 16 vCPUs (AMD EPYC).", "HSE06 DFPT permittivity and Born charges with their ground state (9 atoms, 36 k-points, further k-points of its own for the field's response, spin-polarised): 1.7 min on 16 vCPUs (AMD EPYC).", "PBEsol+U single point (9 atoms, 80 k-points, spin-polarised): 10 s on 4 vCPUs (AMD EPYC).", "PBEsol+U relaxation, 2 runs (9 atoms, spin-polarised): 14 s (4×4×4 k-mesh, 2 steps) and 30 s (80 k-points, 11 steps) on 4 vCPUs (AMD EPYC).", "PBEsol+U relaxation (9 atoms, 300 k-points, spin-polarised, 2 steps): 10 s on 16 vCPUs (AMD EPYC).", "PBEsol+U single point with band energies (9 atoms, 300 k-points, bands at 92 k-points, spin-polarised): 15 s on 16 vCPUs (AMD EPYC).", "PBEsol+U single point with band energies, 2 runs (9 atoms, 300 k-points, spin-polarised): 38 s (bands at 47 k-points) and 53 s (bands at 42 k-points) on 4 vCPUs (AMD EPYC).", "PBEsol+U DFPT Γ-point phonons, permittivity and Born charges with their ground state (9 atoms, 5×5×5 k-mesh, further k-points of its own for the field's response, spin-polarised): 44 s on 16 vCPUs (AMD EPYC).", "Together these used 2.5 vCPU-hours."]}}